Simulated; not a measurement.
{"formula": "BaYAuSe3", "space_group": "Cmcm", "property": "electric field gradients and quadrupole couplings", "method": {"name": "r²SCAN+rVV10", "program": "dft", "known_error": "These runs use's own PAW data, which differ from the ground state's."}, "notes": ["The gradients are for atoms at rest. Vzz is the tensor's principal value of largest size. A coupling is the size of eQVzz/h, for the isotope's tabulated quadrupole moment Q (Stone, IAEA, INDC(NDS)-0833, 2021). A site's number counts its element's sites in the structure's order.", "Spin–orbit coupling is left out, which can move the gradients at and beside Au. In our tests it moved some heavy elements' by next to nothing, and Bi's in Bi₂Se₃ by over half.", "The remaining notes are on the crystal's structure and ground state.", "The gap in r²SCAN+rVV10 is typically 20 to 30% too narrow, by our tests."], "caution": "Some of these results are doubtful; see the notes after them.", "structure": {"cell": {"a": 4.213, "b": 14.101, "c": 10.664}, "sites": [["Ba", "4c", 0, 0.2481, 0.25], ["Y", "4a", 0, 0, 0], ["Au", "4c", 0, 0.5368, 0.25], ["Se", "4c", 0, 0.9213, 0.25], ["Se", "8f", 0, 0.3615, 0.5485]], "relaxed_in": "r²SCAN+rVV10", "starting_structure": "a calculated one from the Alexandria database"}, "values": {"sites": {"Ba": {"Vzz_1e21_V_per_m2": 1.14, "asymmetry": 0.83, "isotope": "137Ba", "quadrupole_coupling_size_MHz": 6.51, "highest_NQR_line_MHz": 3.61}, "Y": {"Vzz_1e21_V_per_m2": 2.64, "asymmetry": 0.48}, "Au": {"Vzz_1e21_V_per_m2": -8.34, "asymmetry": 0.92, "Vzz_axis": "along c", "isotope": "197Au", "quadrupole_coupling_size_MHz": 110, "highest_NQR_line_MHz": 62.5}, "Se1": {"Vzz_1e21_V_per_m2": -13.0, "asymmetry": 0.44}, "Se2": {"Vzz_1e21_V_per_m2": 18.9, "asymmetry": 0.12}}}, "ground_state": {"method": "r²SCAN+rVV10", "program": "dft", "energy_above_hull_meV_per_atom": 16, "magnetic_order": "none"}, "notes_on_the_results": {"notes": ["By Löwdin's projections in the DFT code, Au's d orbitals hold 9.73 electrons, and dxy + dx²−y² − (dxz + dyz)/2 − dz² is +0.02, with z along the axis of Vzz. These counts move charge from anions to cations, so they compare only between sites with like neighbours, and to about 0.03 electron. A positive imbalance makes Vzz more positive, but uneven p orbitals, which aren't counted, often outweigh it.", "The gradient at Au is less sure than the known error says. Those of linear gold(I) were 11 to 38% too small, and those of square-planar gold(III) up to 1.9 mm/s off, most of all where the measured one is near zero.", "Where the asymmetry is near 1, Vzz's sign and axis say little."]}, "run_times": {"this_property": ["r²SCAN+rVV10 single point with electric field gradients (12 atoms, 144 k-points): 13 s on 4 vCPUs (Intel Xeon).", "r²SCAN+rVV10 single point (12 atoms, 144 k-points): 40 s on 4 vCPUs (AMD EPYC).", "Together these used 3.5 vCPU-minutes."]}}